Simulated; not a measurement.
{"formula": "CuCrTiS4", "space_group": "P2/m", "property": "electric field gradients and quadrupole couplings", "method": {"name": "r²SCAN", "program": "dft", "known_error": "In our tests on 74 crystals, none a known magnet or with a U, 83 quadrupole couplings lay typically 10% from the measured ones, but small ones can be far off, and in four salts with nearly degenerate d orbitals Fe's Mössbauer splittings were mostly 1.6 to 3 times too large."}, "notes": ["The gradients are for atoms at rest. Vzz is the tensor's principal value of largest size. A coupling is the size of eQVzz/h, for the isotope's tabulated quadrupole moment Q (Stone, IAEA, INDC(NDS)-0833, 2021). A site's number counts its element's sites in the structure's order.", "The gradients are those of the magnetic state, whose order, uneven filling of the orbitals or slight distortion can give a site a gradient or an asymmetry that the structure's symmetry forbids. Where it makes a site's atoms differ, the largest is given. An NQR line leaves out the hyperfine field of that order, which would split it.", "The remaining notes are on the crystal's structure and ground state.", "r²SCAN can give a metal moments that are too large, or that the real one lacks, and can choose the wrong order."], "caution": "Some of these results are doubtful; see the notes after them.", "values": {"sites": {"Cu1": {"Vzz_1e21_V_per_m2": 1.18, "asymmetry": 0.21, "Vzz_axis": "towards a neighbouring S", "isotope": "63Cu", "quadrupole_coupling_size_MHz": 6.26, "highest_NQR_line_MHz": 3.15}, "Cu2": {"Vzz_1e21_V_per_m2": 1.36, "asymmetry": 0.57, "Vzz_axis": "along c", "isotope": "63Cu", "quadrupole_coupling_size_MHz": 7.23, "highest_NQR_line_MHz": 3.81}, "Cr": {"Vzz_1e21_V_per_m2": 1.08, "asymmetry": 0.46, "isotope": "53Cr", "quadrupole_coupling_size_MHz": 3.9, "highest_NQR_line_MHz": 2.02}, "Ti": {"Vzz_1e21_V_per_m2": 1.4, "asymmetry": 0.55, "isotope": "49Ti", "quadrupole_coupling_size_MHz": 8.39, "highest_NQR_line_MHz": 1.74}, "S1": {"Vzz_1e21_V_per_m2": 3.65, "asymmetry": 0.75, "isotope": "33S", "quadrupole_coupling_size_MHz": 6.13, "highest_NQR_line_MHz": 3.34}, "S2": {"Vzz_1e21_V_per_m2": -3.12, "asymmetry": 0.16, "isotope": "33S", "quadrupole_coupling_size_MHz": 5.23, "highest_NQR_line_MHz": 2.63}, "S3": {"Vzz_1e21_V_per_m2": 3.15, "asymmetry": 0.81, "isotope": "33S", "quadrupole_coupling_size_MHz": 5.28, "highest_NQR_line_MHz": 2.91}, "S4": {"Vzz_1e21_V_per_m2": -5.34, "asymmetry": 0.66, "isotope": "33S", "quadrupole_coupling_size_MHz": 8.96, "highest_NQR_line_MHz": 4.79}}}, "structure": {"cell": {"a": 5.94, "b": 3.458, "c": 11.481, "beta": 89.92}, "sites": [["Cu", "1a", 0, 0, 0], ["Cu", "1h", 0.5, 0.5, 0.5], ["Cr", "2m", 0.0102, 0, 0.744], ["Ti", "2n", 0.4769, 0.5, 0.7554], ["S", "2m", 0.3274, 0, 0.878], ["S", "2m", 0.3344, 0, 0.3665], ["S", "2n", 0.1602, 0.5, 0.1369], ["S", "2n", 0.1691, 0.5, 0.6249]], "relaxed_in": "r²SCAN", "starting_structure": "a calculated one from the Materials Project"}, "ground_state": {"method": "r²SCAN", "program": "dft", "energy_above_hull_meV_per_atom": 81, "magnetic_order": "antiferromagnetic"}, "notes_on_the_results": {"notes": ["By Löwdin's projections, Cu1's d orbitals hold 9.72 electrons, and dxy + dx²−y² − (dxz + dyz)/2 − dz² is +0.07, with z along the axis of Vzz; Cu2's d orbitals hold 9.72 electrons, and dxy + dx²−y² − (dxz + dyz)/2 − dz² is +0.05, with z along the axis of Vzz. These counts move charge from anions to cations, so they compare only between sites with like neighbours, and to about 0.03 electron. A positive imbalance makes Vzz more positive, but uneven p orbitals, which aren't counted, often outweigh it.", "At Cr, Ti, S1, S2, S3 and S4, a coarser mesh of k-points may change the gradient by up to a quarter, or by 0.04 × 10²¹ V/m² where it is small.", "Where the asymmetry is near 1, Vzz's sign and axis say little.", "The remaining notes are on the crystal's structure and ground state.", "The crystal lies 81 meV per atom above another structure of this formula, one from the Materials Project in space group Imma.", "The ground state's bands, in r²SCAN, touch or overlap only slightly, and that functional can close a real gap."]}, "run_times": {"this_property": ["r²SCAN single point with electric field gradients, 2 runs (28 atoms, spin-polarised): 61 s (120 k-points) and 87 s (240 k-points) on 16 vCPUs (Intel Xeon).", "r²SCAN single point (28 atoms, 224 k-points, spin-polarised): 2.2 min on 16 vCPUs (Intel Xeon).", "Together these used 75 vCPU-minutes."]}}